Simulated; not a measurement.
{"formula": "Si", "space_group": "Pm-3n", "property": "surface energy and band edges", "of": {"face": "(2 1 1)", "termination": "half a plane of Si, with Si at 0.31 Å, Si at 0.79 Å, 3 Si at 1.08 Å and 2 Si at 1.53 Å beneath it as cut"}, "method": {"name": "r²SCAN on a slab, with HSE06 for the band edges that are marked so", "program": "dft", "known_error": "In our tests on ten faces, ionisation energies were on average 0.4 eV off in HSE06 and 0.8 in r²SCAN, and up to 1.1 and 1.7 too low (MgO), and seven faces' affinities 0.3 and 0.4 eV off on average, and up to 0.9 and 1.2; the surface energy is untested."}, "notes": ["The band edges given are the crystal's own.", "Broken Si–Si bonds may be left dangling, and a face that rebonds can have a far lower energy and other band edges.", "The surface stress is rough: in our test on one face of a metal, it went from 0.8 to 1.9 N/m with the mesh and the thickness.", "The cut leaves half of one plane on each side, and a face that ends in a whole plane can have very different values.", "The cut breaks 9.4 Si–Si (2.34 to 2.38 Å) bonds per nm², for the two new faces together.", "The slab is bare and stoichiometric. A learned potential (PET-OMat) chose its cut and starting positions, from which r²SCAN relaxed it, with its middle held. A reconstruction may have been missed.", "The remaining notes are on the crystal's structure and ground state.", "The gap in r²SCAN is typically 20 to 30% too narrow, by our tests."], "caution": "Some of these results are doubtful; see the notes after them.", "structure": {"cell": {"a": 10.188}, "sites": [["Si", "6c", 0.25, 0, 0.5], ["Si", "16i", 0.1837, 0.1837, 0.1837], ["Si", "24k", 0, 0.3079, 0.1172]], "relaxed_in": "r²SCAN", "starting_structure": "a calculated one from the Alexandria database", "slab": {"atoms": 230, "thickness_A": 20.8, "surface_cell": {"a": 14.41, "b": 17.65, "gamma": 90.0}}}, "values": {"surface_energy_J_per_m2": 1.21, "ionisation_energy_eV": 5.54, "electron_affinity_eV": 4.12, "ionisation_energy_hse06_eV": 5.76, "electron_affinity_hse06_eV": 3.87, "work_function_eV": 4.82, "gap_at_face_eV": 0.0, "tensile_surface_stress_averaged_over_directions_N_per_m": 0.6, "outer_atoms_move_out_from_slab_middle_A": {"Si": {"least": -1.12, "greatest": -0.82}}}, "measured": ["Measured on Si (diamond, Fd-3m): electron affinity 4.01 eV (298 K).", "Measured on Si (Fd-3m): electron affinity 4.029 eV.", "Measured on Si (Fd-3m): ionisation energy 5.1 eV (photothreshold).", "Measured on Si (Fd-3m): ionisation energy 5.33 eV.", "Measured on Si (Fd-3m): surface energy 1.24 J/m².", "Measured on Si (diamond, Fd-3m): work function 4.85 eV (photoelectric effect and contact potential difference).", "Measured on Si (Fd-3m): work function 4.8 eV (p-type).", "Measured on Si (Fd-3m): work function 4.76 eV (lowest value over a doping series)."], "ground_state": {"method": "r²SCAN", "program": "dft", "energy_above_hull_meV_per_atom": 93, "magnetic_order": "none"}, "notes_on_the_results": {"notes": ["Relaxing forms new Si–Si bonds of 2.42 Å in place of severed ones.", "It moves Si atoms by up to 1.7 Å, so the values are of a face that has rearranged, and may no longer end as it was cut.", "The face has states of its own at the Fermi level. Moments or a larger reconstruction could open a gap and lower the energy.", "HSE06 was run on a mesh that is coarse for a slab with no gap, so its band edges are less sure.", "Another cut of this face gives 1.18 J/m².", "The remaining notes are on the crystal's structure and ground state.", "Another structure of this formula, a measured one (COD 4104917) in space group Fd-3m, lies 93 meV per atom below the crystal."]}, "run_times": {"this_property": ["The learned potential PET-OMat, first guess at the structure, which DFT may not use (46 atoms): 8 s on 4 vCPUs (Intel Xeon).", "The learned potential PET-OMat, screening and relaxations of candidate slabs, 4 runs: from 1.8 min (at most 128 atoms, 3 faces) to 7.4 min (at most 200 atoms, 4 faces) on 16 vCPUs, summing to 13 min.", "r²SCAN relaxation in a fixed cell, 16 runs (cell with vacuum): from 21 s (46 atoms, 4 k-points, 10 steps) to 6.2 min (230 atoms, 9 k-points, 7 steps) on 16 vCPUs, summing to 33 min.", "r²SCAN single point, 26 runs: from 9 s (46 atoms, 36 k-points) to 6.5 min (230 atoms, 16 k-points, cell with vacuum) on 16 vCPUs, summing to 37 min.", "r²SCAN single point, 3 runs (46 atoms): from 15 s (12 k-points) to 34 s (4 k-points, cell with vacuum) on 4 vCPUs, summing to 68 s.", "r²SCAN single point with band energies, 6 runs: from 5 s (46 atoms, 3×3×3 k-mesh, bands at 1 k-point) to 11 min (230 atoms, 4 k-points, bands at 14 k-points, cell with vacuum) on 16 vCPUs, summing to 27 min.", "r²SCAN single point with band energies (46 atoms, 2×2×2 k-mesh, bands at 1 k-point): 12 s on 4 vCPUs (AMD EPYC).", "HSE06 single point with band energies (46 atoms, 3×3×3 k-mesh, bands at 3 k-points): 49 s on 32 vCPUs (Intel Xeon).", "HSE06 single point, 6 runs (cell with vacuum): from 59 s (46 atoms, 4 k-points) to 9.5 min (138 atoms, 4 k-points) on 16 vCPUs, summing to 21 min.", "Together these used 35 vCPU-hours.", "These runs were for 6 cuts of its faces together."]}}